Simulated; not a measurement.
{"formula": "NaEuTiNbO6F", "space_group": "Imma", "property": "refractive index and optical absorption", "method": {"name": "r²SCAN by independent particles, moved to HSE06's gap, without excitons, local fields, phonons or spin–orbit coupling", "program": "dft", "known_error": "We have no test on magnets, and in our tests on 54 other crystals with direct gaps over 1.2 eV, it missed the refractive index measured below the gap by 3% on average."}, "notes": ["Spin–orbit coupling, which is left out, splits a partly filled f shell, and may change the gap and this spectrum markedly.", "The onsets share the error of HSE06's gap. We have no test on trivalent europium, whose empty 4f level may set the gap, and in our tests on three chalcogenides of divalent europium, whose gaps start from 4f levels, HSE06 was 1 to 1.5 eV narrower than the measured gap.", "The remaining notes are on the crystal's structure and ground state.", "r²SCAN puts Eu's filled 4f levels too high, which narrows the gap of a compound of divalent Eu or closes it, and its volume can be 5% too small. It also binds trivalent Eu too weakly, by about 0.6 eV for each Eu atom beyond its usual error, in our test against measurement.", "Beside the open 4f shell of trivalent Ce, Eu or Yb, the gap in r²SCAN usually opens at the 4f levels, and was 4 to 8 times too narrow in our tests on five oxides.", "r²SCAN can choose the wrong magnetic order, or give one to a crystal that really has none."], "caution": "Some of these results are doubtful; see the notes after them.", "values": {"refractive_index_at_long_wavelengths": 2.12, "electronic_permittivity": 4.5, "refractive_index_at_589_nm": 2.24, "refractive_index_at_589_nm_by_polarisation": {"along a": 2.31, "along b": 2.19, "along c": 2.21}, "birefringence_at_long_wavelengths": 0.067, "birefringence_at_589_nm": 0.122, "abbe_number": null, "onset_of_direct_absorption_at_1_per_μm_eV": 2.51, "onset_above_band_gap_eV": 0.22, "onset_of_direct_absorption_at_10_per_μm_eV": 3.83, "direct_absorption_at_589_nm_per_μm": 0, "efficiency_of_an_ideal_solar_cell_0.5_μm_thick_by_direct_absorption_percent": 11.5}, "structure": {"cell": {"a": 7.116, "b": 7.458, "c": 10.211}, "sites": [["Na", "4c", 0.25, 0.25, 0.25], ["Eu", "4a", 0, 0, 0], ["Ti", "4d", 0.25, 0.25, 0.75], ["Nb", "4b", 0, 0, 0.5], ["O", "4e", 0, 0.25, 0.4336], ["O", "4e", 0, 0.25, 0.8284], ["O", "16j", 0.2058, 0.0585, 0.6226], ["F", "4e", 0, 0.25, 0.1272]], "relaxed_in": "r²SCAN", "starting_structure": "a calculated one from the Materials Project"}, "ground_state": {"method": "r²SCAN", "program": "dft", "energy_above_hull_meV_per_atom": 22, "magnetic_order": "ferromagnetic", "kind_of_order_is_decided_in_this_method": false}, "notes_on_the_results": {"notes": ["Every transition is moved up by 1.92 eV, which makes the least direct gap 2.37 eV, as in HSE06. The band gap in HSE06 is 2.29 eV, and without phonons nothing is absorbed between the two.", "The transition across r²SCAN's least direct gap, at Γ, is forbidden or nearly so: its Kane energy 2|p|²/m is under 0.01 eV. The first transition at that point whose mean Kane energy is 1 eV or more lies 2.86 eV higher.", "Some polarisation reaches 1 per μm at 2.46 eV, and at 2.55 eV all of them do, a spread of 0.09 eV. By axis, it is first reached at 2.46 eV along a, 2.55 eV along b and 2.55 eV along c.", "Up to 9 eV, the mean ε₂, smoothed by 0.1 eV, has peaks of 1.2 at 3.8 eV and 7.6 at 6.3 eV.", "The mean index rises by 0.2812 from 656 to 486 nm, for an Abbe number of 4.4, which doesn't count, since the crystal absorbs at or near those wavelengths.", "Sunlight (AM1.5G) offers 9.2 mA/cm² above the band gap of 2.29 eV, of which a film 500 nm thick on a mirror, with no reflection at its front, absorbs 6.3 by direct transitions. With only the radiative loss of a perfect absorber with that gap, a film's efficiency would be 11.5%. That is as uncertain as the absorption near the edge.", "The shift exceeds the gap that it corrects, so the strength of the absorption near the edge is uncertain. Where that absorption is strong, the index is uncertain too, even at long wavelengths. In a magnet one shift for all transitions is crude, and those within an ion's own shell, which colour many such crystals, are missing. r²SCAN misplaces the f levels of Eu, so the transitions from or to them are unreliable.", "The remaining notes are on the crystal's structure and ground state.", "Its Eu has a moment of about 6 μB, which marks it as trivalent, or nearly so. The real trivalent ion has no moment in its ground state, since its orbital moment, which is left out here, cancels its spin. r²SCAN also puts its one empty majority-spin 4f level at or just above the Fermi level, which closes any real gap or makes it far too narrow.", "The magnetic order is undecided, since the lowest states are too close to rank with confidence.", "The gap depends on the order: in r²SCAN and on the same k-points, another state, with opposed spins and no net moment, has a gap that is 0.08 eV wider."]}, "run_times": {"this_property": ["HSE06 single point with band energies (22 atoms, 3×3×3 k-mesh, bands at 7 k-points, spin-polarised): 78 s on 16 vCPUs (Intel Xeon).", "r²SCAN single point with independent-particle optics (22 atoms, 192 k-points, 96-point k-mesh for the optics, 205 bands, k·p interpolation between the k-points, spin-polarised): 1.9 min on 16 vCPUs (Intel Xeon).", "r²SCAN single point with independent-particle optics (22 atoms, 192 k-points, 1 k-point for the optics, 70 empty bands, spin-polarised): 87 s on 16 vCPUs (Intel Xeon).", "Together these used 75 vCPU-minutes."]}}